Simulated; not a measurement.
{"formula": "Tl2CeSbS4", "space_group": "Imma", "property": "magnetic ground state among collinear orders", "method": {"name": "r²SCAN+rVV10", "program": "dft", "known_error": "On compounds of Ce, Yb and the actinides in our tests, it told rightly whether a magnet has a net moment or is an antiferromagnet in 29 of 41, and gave moments to 30 of 43 that have no magnetic order. Its competing phases and elements may have used any of our builds. Put on one zero, their energies agreed within 0.13 meV per atom in nine of ten, but about one magnetic run in fifty ended in another state."}, "notes": ["The moments are spins alone, and a site's is that within a sphere whose radius is about 0.4 of its atom's shortest bond.", "The values with spin–orbit coupling rest on a further run, with no atom moved and the spins started along c. All the others leave it out. A small change in Ce's spin doesn't show that the coupling matters little.", "r²SCAN leaves the 4f electron of trivalent Ce at the Fermi level, which can make an insulator a metal. A partly filled 4f shell has several states in r²SCAN, and a calculation can end in one that is up to 0.1 eV per atom above the lowest.", "Beside the open 4f shell of trivalent Ce, Eu or Yb, the gap in r²SCAN+rVV10 usually opens at the 4f levels, and was 4 to 8 times too narrow in our tests on five oxides.", "The moment on Ce is the spin alone, without the orbital moment, which opposes the spin and is usually larger."], "caution": "Some of these results are doubtful; see the notes after them.", "values": {"magnetic_order": "antiferromagnetic", "kind_of_order_is_decided_in_this_method": false, "net_moment_μB_per_formula_unit": 0.0, "site_moments_μB": {"Ce": [0.98, -0.98]}, "with_spin_orbit": {"sizes_of_spin_moments_μB": {"Ce": 0.96}}, "without_it_on_the_same_k_points": {"sizes_of_spin_moments_μB": {"Ce": 0.98}}, "list_of_orders": [{"order": "spins opposed in half of the Ce–Ce pairs at 4.26 Å and half at 7.28 Å", "energy_meV_per_magnetic_atom": -0.8}, {"order": "the ground state's order (spins opposed in none of the Ce–Ce pairs at 4.26 Å and half at 7.28 Å)", "energy_meV_per_magnetic_atom": -0.6}, {"order": "spins opposed in none of the Ce–Ce pairs at 4.26 Å and all at 7.28 Å", "energy_meV_per_magnetic_atom": -0.3}, {"order": "spins opposed in all of the Ce–Ce pairs at 4.26 Å and half at 7.28 Å", "energy_meV_per_magnetic_atom": -0.1}, {"order": "parallel spins", "energy_meV_per_magnetic_atom": 0}]}, "structure": {"cell": {"a": 8.529, "b": 8.36, "c": 11.931}, "sites": [["Tl", "4a", 0, 0, 0], ["Tl", "4c", 0.25, 0.25, 0.25], ["Ce", "4d", 0.25, 0.25, 0.75], ["Sb", "4b", 0, 0, 0.5], ["S", "8h", 0, 0.0246, 0.7324], ["S", "8i", 0.2189, 0.25, 0.5112]], "relaxed_in": "r²SCAN+rVV10", "starting_structure": "a calculated one from the Alexandria database"}, "ground_state": {"method": "r²SCAN+rVV10", "program": "dft", "energy_above_hull_meV_per_atom": 49}, "notes_on_the_results": {"notes": ["By their coarse meshes of k-points, the list's energies can be several meV off.", "The lowest orders that were compared lie within 1 meV per magnetic atom of each other, so in this method the crystal would order only below about 10 K, if at all, unless other pairs of spins couple more strongly.", "The magnetic order is undecided, since the lowest states are too close to rank with confidence. One of them has a net moment of 1.0 μB per formula unit, and the values are for another. Spins are parallel out to 4.26 Å, and opposed in half of the Ce–Ce pairs at 7.28 Å and in all at 8.36 Å. The spins form alternating (011) layers, 6.8 Å apart.", "This is the lowest state found from eight collinear starts. The list's distances and energies, per Ce, are from rougher runs with fewer k-points, on the structure relaxed from parallel spins. With the full k-points, and relaxed only where that promised a gain, this state lies 0.5 meV per Ce below parallel spins. Relaxing this order promised next to no gain, so its structure is the one to which the parallel start relaxed. The order that is lowest in the list ends 0.2 meV per Ce above this one. The list leaves out further states, from 0.0 up."]}}